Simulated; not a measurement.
{"formula": "SrCaAuBi", "space_group": "F-43m", "property": "refractive index and optical absorption", "method": {"name": "r²SCAN+rVV10 by independent particles, moved to HSE06's gap, without excitons, local fields, phonons or spin–orbit coupling", "program": "dft", "known_error": "In our test on PbTe, whose gap spin–orbit coupling nearly closes, this method falsely made it a solar cell of 28% efficiency."}, "notes": ["If p, d or f levels of Au and Bi form a band edge, spin–orbit coupling mixes them, which can brighten a weak or forbidden transition, though not one that parity forbids.", "The remaining notes are on the crystal's structure and ground state.", "The ground state's two gaps alone don't show whether spin–orbit coupling has inverted the bands.", "Without spin–orbit coupling, the gap in r²SCAN+rVV10 of a compound of Pb, Bi or Po can be far wider than the real one, as it is in PbTe and Bi₂Te₃.", "With spin–orbit coupling a gap in r²SCAN+rVV10 is usually too narrow, unless the bands are inverted, so it needn't be nearer the real one than the gap without."], "caution": "Some of these results are doubtful; see the notes after them.", "values": {"refractive_index_at_long_wavelengths": 5.55, "electronic_permittivity": 30.8, "refractive_index_at_589_nm": 3.56, "abbe_number": null, "onset_of_direct_absorption_at_1_per_μm_eV": 0.6, "onset_above_band_gap_eV": 0.17, "onset_of_direct_absorption_at_10_per_μm_eV": 0.81, "direct_absorption_at_589_nm_per_μm": 74, "efficiency_of_an_ideal_solar_cell_0.5_μm_thick_by_direct_absorption_percent": 10.5}, "structure": {"cell": {"a": 7.726}, "sites": [["Sr", "4a", 0, 0, 0], ["Ca", "4b", 0.5, 0.5, 0.5], ["Au", "4c", 0.25, 0.25, 0.25], ["Bi", "4d", 0.75, 0.75, 0.75]], "relaxed_in": "r²SCAN+rVV10", "starting_structure": "a calculated one from the Alexandria database"}, "ground_state": {"method": "r²SCAN+rVV10", "program": "dft", "energy_above_hull_meV_per_atom": 54, "magnetic_order": "none"}, "notes_on_the_results": {"notes": ["Spin–orbit coupling takes much of HSE06's gap, so this spectrum, which lacks it, may be far from the real one.", "Every transition is moved down by 0.11 eV, which makes the least direct gap 0.43 eV, as in HSE06. That is also its band gap.", "The transition across r²SCAN+rVV10's least direct gap, at L, is weak: its Kane energy 2|p|²/m is 0.10 eV, as a mean over polarisations. The first transition at that point whose mean Kane energy is 1 eV or more lies 0.26 eV higher.", "Up to 7 eV, the mean ε₂, smoothed, has peaks of 61 at 1.0 eV, 24 at 2.1 eV and 7.9 at 5.8 eV.", "Light of 589 nm lies above the direct gap, so the index there is the real part of a complex one, which we haven't tested and which can change fast with the wavelength. The index doesn't rise from 656 nm to 486, where it is 4.14 and 2.00, so it has no Abbe number.", "Sunlight (AM1.5G) offers 66.8 mA/cm² above the band gap of 0.43 eV, of which a film 500 nm thick on a mirror, with no reflection at its front, absorbs 64.0. With only the radiative loss of a perfect absorber with that gap, a film's efficiency would be 10.5%.", "Spin–orbit coupling, which is left out, narrows the least direct gap by 0.26 eV, and may move the onsets by as much. A solar cell's efficiency could be far from this one.", "Spin–orbit coupling may invert these bands, which would make this spectrum's edge false.", "The onsets share the error of HSE06's gap. In our tests on 27 semiconductors to which it gave under 1 eV, HSE06 missed the measured gap by 0.2 eV on average."]}, "run_times": {"this_property": ["HSE06 single point with band energies (4 atoms, 5×5×5 k-mesh, bands at 3 k-points): 21 s on 16 vCPUs (AMD EPYC).", "r²SCAN+rVV10 single point with independent-particle optics, 2 runs (4 atoms, 7×7×7 k-mesh): 14 s (1 k-point for the optics, 18 empty bands) and 2.6 min (32 empty bands) on 4 vCPUs (AMD EPYC).", "Together these used 17 vCPU-minutes."]}}